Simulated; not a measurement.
{"formula": "Rb2MgPa2Te6", "space_group": "C2/m", "property": "a calculation that gave no result", "of": {"calculation": "an absorption spectrum", "settings": {"gap": "HSE06", "wavelength": 589, "thickness": 500}}, "method": {"name": "an absorption spectrum, for the crystal as relaxed in r²SCAN+rVV10", "program": "dft"}, "notes": ["The remaining notes are on the crystal's structure and ground state.", "Few compounds of Pa have been made, so a missing competing phase is likelier than usual.", "A partly filled 5f shell has several states in r²SCAN, and a calculation can end in one that is up to 0.1 eV per atom above the lowest, with another gap and another ranking of the magnetic orders.", "With moments on an open 5f shell, the gap in r²SCAN+rVV10 was typically one to two thirds of HSE06's in our tests, both without spin–orbit coupling, which may narrow them.", "With spin–orbit coupling a gap in r²SCAN+rVV10 is usually too narrow, so it needn't be nearer the real one than the gap without.", "r²SCAN+rVV10 can choose the wrong magnetic order, or give one to a crystal that really has none."], "caution": "The crystal's structure or ground state is in some doubt; see the notes after the results.", "structure": {"cell": {"a": 7.663, "b": 13.233, "c": 8.99, "beta": 106.71}, "sites": [["Rb", "4g", 0, 0.1681, 0], ["Mg", "2c", 0, 0, 0.5], ["Pa", "4h", 0, 0.3327, 0.5], ["Te", "4i", 0.2625, 0, 0.301], ["Te", "8j", 0.2326, 0.1627, 0.6999]], "relaxed_in": "r²SCAN+rVV10", "starting_structure": "a calculated one from the Alexandria database"}, "ground_state": {"method": "r²SCAN+rVV10", "program": "dft", "energy_above_hull_meV_per_atom": 30, "magnetic_order": "antiferromagnetic"}, "notes_on_the_results": {"notes": ["The electrons settled in another state when the spectrum was calculated.", "The remaining notes are on the crystal's structure and ground state.", "The ground state's moments on protactinium are the spins alone, without the orbital moments that spin–orbit coupling brings. The real moments on protactinium, and their order, may be quite different, or they may vanish."]}, "run_times": {"this_calculation": ["r²SCAN+rVV10 single point with independent-particle optics (11 atoms, 100 k-points, 1 k-point for the optics, 44 empty bands, spin-polarised): 7.9 min on 16 vCPUs (Intel Xeon)."]}}